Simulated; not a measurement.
{"formula": "Mg2RhB6", "space_group": "Pbam", "property": "electric field gradients and quadrupole couplings", "method": {"name": "r²SCAN", "program": "dft", "known_error": "In our tests on 74 crystals, 83 quadrupole couplings of various elements lay typically 10% from the measured ones, and within 25% four times in five, though small ones can be far off."}, "notes": ["The gradients are for atoms at rest. Vzz is the tensor's principal value of largest size. A coupling is the size of eQVzz/h, for the isotope's tabulated quadrupole moment Q (Stone, IAEA, INDC(NDS)-0833, 2021). A site's number counts its element's sites in the structure's order."], "caution": "Some of these results are doubtful; see the notes after them.", "structure": {"cell": {"a": 8.834, "b": 11.069, "c": 3.43}, "sites": [["Mg", "4g", 0.0553, 0.128, 0], ["Mg", "4g", 0.1751, 0.4144, 0], ["Rh", "4g", 0.142, 0.6811, 0], ["B", "4h", 0.0189, 0.2884, 0.5], ["B", "4h", 0.0556, 0.565, 0.5], ["B", "4h", 0.0929, 0.9749, 0.5], ["B", "4h", 0.1306, 0.8194, 0.5], ["B", "4h", 0.2043, 0.2391, 0.5], ["B", "4h", 0.2447, 0.0792, 0.5]], "relaxed_in": "r²SCAN", "starting_structure": "a calculated one from the Open Quantum Materials Database"}, "values": {"sites": {"Mg1": {"Vzz_1e21_V_per_m2": -0.12, "asymmetry": 0.52, "isotope": "25Mg", "quadrupole_coupling_size_MHz": 0.584, "highest_NQR_line_MHz": 0.167}, "Mg2": {"Vzz_1e21_V_per_m2": 0.37, "asymmetry": 0.82, "isotope": "25Mg", "quadrupole_coupling_size_MHz": 1.78, "highest_NQR_line_MHz": 0.486}, "Rh": {"Vzz_1e21_V_per_m2": 3.54, "asymmetry": 0.63}, "B1": {"Vzz_1e21_V_per_m2": 1.37, "asymmetry": 0.24, "Vzz_axis": "along c", "isotope": "11B", "quadrupole_coupling_size_MHz": 1.34, "highest_NQR_line_MHz": 0.678}, "B2": {"Vzz_1e21_V_per_m2": 1.55, "asymmetry": 0.11, "Vzz_axis": "along c", "isotope": "11B", "quadrupole_coupling_size_MHz": 1.52, "highest_NQR_line_MHz": 0.763}, "B3": {"Vzz_1e21_V_per_m2": 1.74, "asymmetry": 0.07, "Vzz_axis": "along c", "isotope": "11B", "quadrupole_coupling_size_MHz": 1.71, "highest_NQR_line_MHz": 0.854}, "B4": {"Vzz_1e21_V_per_m2": 1.65, "asymmetry": 0.41, "Vzz_axis": "along c", "isotope": "11B", "quadrupole_coupling_size_MHz": 1.62, "highest_NQR_line_MHz": 0.833}, "B5": {"Vzz_1e21_V_per_m2": 1.56, "asymmetry": 0.45, "Vzz_axis": "along c", "isotope": "11B", "quadrupole_coupling_size_MHz": 1.53, "highest_NQR_line_MHz": 0.789}, "B6": {"Vzz_1e21_V_per_m2": 1.36, "asymmetry": 0.34, "Vzz_axis": "along c", "isotope": "11B", "quadrupole_coupling_size_MHz": 1.34, "highest_NQR_line_MHz": 0.68}}}, "ground_state": {"method": "r²SCAN", "program": "dft", "energy_above_hull_meV_per_atom": 0, "magnetic_order": "none"}, "notes_on_the_results": {"notes": ["By Löwdin's projections, B3's p orbital along the axis of Vzz holds 0.91 electrons, and the two across it 0.99 each on average; B4's p orbital along the axis of Vzz holds 0.87 electrons, and the two across it 0.95 each on average; B5's p orbital along the axis of Vzz holds 0.88 electrons, and the two across it 0.96 each on average. These counts move charge from anions to cations, so they compare only between sites with like neighbours, and to about 0.03 electron. In our tests an imbalance of under 0.2 electron followed the gradient poorly.", "At Mg1, Mg2 and Rh, a coarser mesh of k-points may change the gradient by up to a quarter, or by 0.04 × 10²¹ V/m² where it is small.", "Where the asymmetry is near 1, Vzz's sign and axis say little."]}, "run_times": {"this_property": ["r²SCAN single point with electric field gradients, 2 runs (36 atoms): 10 s (162 k-points) and 19 s (320 k-points) on 16 vCPUs (AMD EPYC).", "r²SCAN single point (36 atoms, 264 k-points): 27 s on 16 vCPUs (AMD EPYC).", "Together these used 15 vCPU-minutes."]}}